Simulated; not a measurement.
{"formula": "MgRh2RuO6", "space_group": "R3", "property": "Mössbauer parameters", "of": {"nucleus": "99Ru"}, "method": {"name": "r²SCAN", "program": "dft", "known_error": "In our tests its isomer shifts missed 11 measured ones by 0.06 mm/s on average, of a range of 1.9."}, "notes": ["The parameters are for atoms at rest. Velocities are for the γ ray of 89.4 keV. The coupling is eQVzz, for the excited level's tabulated quadrupole moment Q of +231 mb (Stone, IAEA, INDC(NDS)-0833, 2021).", "The hyperfine field rests on the calculated magnetic order, leaves out its orbital and dipolar parts, which can be as large, and isn't given as a value. In our tests on two oxides, with parallel spins, it was 0.9 and 2.9 times the measured one.", "The isomer shift is against Ru metal, from the density at the nucleus by a straight line that is fitted to the measured shifts of 11 sites. Four of those are complex ions, which we calculated in salts of our own choice. We haven't compared this nucleus's calculated couplings with measured ones.", "The gradients are those of the magnetic state, whose order, uneven filling of the orbitals or slight distortion can give a site a gradient or an asymmetry that the structure's symmetry forbids.", "The gradient at Ru depends on how its open d shell is filled, which spin–orbit coupling, left out here, can change. In our tests on four salts of Fe with nearly degenerate d orbitals, the splittings were mostly 1.6 to 3 times too large.", "The remaining notes are on the crystal's structure and ground state.", "r²SCAN can choose the wrong magnetic order, or give one to a crystal that really has none."], "caution": "The crystal's structure or ground state is in some doubt; see the notes after the results.", "values": {"sites": {"Ru": {"isomer_shift_mm_per_s": -0.33, "quadrupole_coupling_mm_per_s": 1.38, "Vzz_1e21_V_per_m2": 17.8, "asymmetry": 0.17, "Vzz_axis": "at 46° to its shortest bond (to O)", "contact_hyperfine_field_T": null}}}, "structure": {"cell": {"a": 5.099, "c": 13.978}, "sites": [["Mg", "3a", 0, 0, 0], ["Rh", "3a", 0, 0, 0.1978], ["Rh", "3a", 0, 0, 0.7021], ["Ru", "3a", 0, 0, 0.5087], ["O", "9b", 0.0007, 0.698, 0.6024], ["O", "9b", 0.0069, 0.3148, 0.1047]], "relaxed_in": "r²SCAN", "starting_structure": "a calculated one from the Alexandria database"}, "ground_state": {"method": "r²SCAN", "program": "dft", "energy_above_hull_meV_per_atom": 40, "magnetic_order": "ferromagnetic"}, "notes_on_the_results": {"notes": ["At Ru the calculation gives a contact hyperfine field of −33.2 T, counted as positive along the crystal's net spin moment.", "By Löwdin's projections, Ru's d orbitals hold 6.23 electrons, and dxy + dx²−y² − (dxz + dyz)/2 − dz² is +0.51, with z along the axis of Vzz. These counts move charge from anions to cations, so they compare only between sites with like neighbours, and to about 0.03 electron. A positive imbalance makes Vzz more positive, but uneven p orbitals, which aren't counted, often outweigh it.", "The remaining notes are on the crystal's structure and ground state.", "A distortion to a lower symmetry strains the crystal by up to 1.1% and shifts atoms by up to 0.04 Å, which is averaged out in the structure that is given.", "Without a U, the gap in r²SCAN of a compound with moments on an open d shell can be several times too narrow.", "The ground state leaves out spin–orbit coupling, which is strong on Ru, and can change or remove the moments, and with them the order and any gap."]}, "run_times": {"this_property": ["r²SCAN single point with electric field gradients (10 atoms, 392 k-points, spin-polarised): 53 s on 16 vCPUs (AMD EPYC).", "r²SCAN single point (10 atoms, 392 k-points, spin-polarised): 58 s on 16 vCPUs (AMD EPYC).", "Together these used 30 vCPU-minutes."]}}